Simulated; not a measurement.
{"formula": "Ca2BiVO6", "space_group": "Cmc2_1", "property": "electronic permittivity and Born charges", "method": {"name": "HSE06 perturbation theory, with the ions held, on the structure from r²SCAN", "program": "dft", "known_error": "In our tests of HSE06 on 19 crystals without moments, the electronic permittivity was typically 2% from the measured one, and at worst 35% too low."}, "notes": ["Those differ slightly, which adds to the error of any difference between the runs, and can by itself fail a check.", "The indices and the reflectance, at normal incidence, hold well below the gap and above the vibrations, and the polarisability is by Clausius and Mossotti's relation. A single permittivity is a mean over directions, and the single index and the reflectance follow from the mean electronic permittivity. The principal indices are listed lowest first, and the birefringence is their spread.", "Tensors have x along a and y in the plane of a and b, and a Born tensor is that of the atom at its site's listed position, with a row for each direction of the field. An element's sites are numbered in the structure's order.", "The structure's stability wasn't tested in HSE06.", "The values leave out spin–orbit coupling."], "caution": "Some of these results are doubtful; see the notes after them.", "values": {"electronic_permittivity": 3.67, "refractive_index": 1.92, "principal_refractive_indices": [1.856, 1.877, 2.012], "birefringence": 0.156, "reflectance_below_the_gap": 0.099, "electronic_polarisability_Å3_per_formula_unit": 16.5, "electronic_permittivity_tensor": [[3.45, 0, 0], [0, 3.52, 0], [0, 0, 4.05]], "born_charges_e": [{"site": "Ca", "mean": 2.57, "tensor": [[2.79, -0.38, -0.28], [-0.21, 2.42, 0.05], [0.09, -0.11, 2.51]]}, {"site": "Bi", "mean": 3.58, "tensor": [[2.69, 0, 0], [0, 3.1, -0.29], [0, -0.07, 4.94]]}, {"site": "V", "mean": 3.57, "tensor": [[3.38, 0, 0], [0, 3.31, 0.13], [0, 0.07, 4.03]]}, {"site": "O1", "mean": -1.89, "tensor": [[-1.32, 0, 0], [0, -2.86, -0.75], [0, -0.69, -1.49]]}, {"site": "O2", "mean": -2.18, "tensor": [[-1.29, 0, 0], [0, -1.4, -0.01], [0, 0.07, -3.84]]}, {"site": "O3", "mean": -2.26, "tensor": [[-2.11, 0.11, 0.03], [0.06, -1.76, 0.36], [0.03, 1.05, -2.92]]}, {"site": "O4", "mean": -1.85, "tensor": [[-2.42, -0.62, 0.52], [-0.75, -1.73, 0.37], [0.59, 0.3, -1.41]]}]}, "structure": {"cell": {"a": 8.877, "b": 11.937, "c": 5.545}, "sites": [["Ca", "8b", 0.1965, 0.1064, 0], ["Bi", "4a", 0, 0.4099, 0.0139], ["V", "4a", 0, 0.1836, 0.4523], ["O", "4a", 0, 0.0534, 0.3216], ["O", "4a", 0, 0.1825, 0.7621], ["O", "8b", 0.1525, 0.496, 0.7532], ["O", "8b", 0.1559, 0.2475, 0.3343]], "relaxed_in": "r²SCAN", "starting_structure": "a calculated one from the Materials Project"}, "ground_state": {"method": "r²SCAN", "program": "dft", "energy_above_hull_meV_per_atom": 0, "magnetic_order": "none"}, "notes_on_the_results": {"notes": ["The field's k-mesh was a little too coarse. So HSE06's response is corrected by two thirds of the change that r²SCAN shows from that mesh to a converged one, since HSE06's electronic permittivity changed by about that share in our tests. Uncorrected, the mean electronic permittivity is 3.63.", "The remaining notes are on the crystal's structure and ground state.", "Without spin–orbit coupling, a wide gap in r²SCAN of an oxide of Bi is typically within about 10% of the measured edge of absorption."]}, "run_times": {"this_property": ["HSE06 single point (20 atoms, 8 k-points): 20 s on 16 vCPUs (AMD EPYC).", "HSE06 DFPT permittivity and Born charges with their ground state (20 atoms, 8 k-points): 7.9 min on 16 vCPUs (AMD EPYC).", "r²SCAN DFPT permittivity and Born charges with their ground state (20 atoms, 8 k-points): 2.4 min on 4 vCPUs (AMD EPYC).", "r²SCAN DFPT permittivity and Born charges with their ground state (20 atoms, 36 k-points, further k-points of its own for the field's response): 95 s on 4 vCPUs (Intel Xeon Platinum 8175M).", "Together these used 2.5 vCPU-hours."]}}